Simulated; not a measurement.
{"series": "Ions by the loss of X from SiF2X2, in the gas", "what_changes": "the ligand X", "about": "These values are gathered from the members' own records, and the series may have further members that aren't given here. A pair of members is compared in the methods that have both. The methods disagree on it if two put it in opposite orders, each by more than any stated margin, and it's otherwise too close to tell if one is within that margin. Signs are counted likewise. A percentage is null where the mean size is within the margin. Agreement between methods doesn't show that they're right.", "quantities": [{"quantity": "the threshold at 0 K of dissociative attachment, with the electron on what is lost, in eV", "methods_and_checks": ["A threshold is the least energy that an electron has to bring for the parts at rest, with no barrier or resonance calculated, and a negative one means that the step gives out energy. Single points in PySCF, in a triple-zeta basis with diffuse functions (quadruple zeta for CCSD(T)), on ωB97X-D3(BJ) structures, with a shared spin–orbit shift and, unless the value is vertical, zero-point energy. A member may never have been made. Each ion has the lowest form that any start reached. Other isomers weren't searched for, and may lie lower. Thresholds of attachment aren't checked against measurements."], "members": [{"member": "e⁻ + SiH2F2 → SiHF2 + H⁻ (X = H)", "ωB97M-V": 3.33, "PBE0-D3(BJ)": 3.28, "r²SCAN-D4": 3.19, "B2GP-PLYP-D3(BJ)": 3.49, "CCSD(T)": 3.39}, {"member": "e⁻ + SiMe2F2 → SiMeF2 + CH3⁻ (X = Me)", "ωB97M-V": 4.2, "PBE0-D3(BJ)": 4.11, "r²SCAN-D4": 4.0, "B2GP-PLYP-D3(BJ)": 4.14, "CCSD(T)": 4.13}, {"member": "e⁻ + SiF2Cl2 → SiF2Cl + Cl⁻ (X = Cl)", "ωB97M-V": 1.41, "PBE0-D3(BJ)": 1.28, "r²SCAN-D4": 1.24, "B2GP-PLYP-D3(BJ)": 1.33, "CCSD(T)": 1.42}, {"member": "e⁻ + SiF2Br2 → SiF2Br + Br⁻ (X = Br)", "ωB97M-V": 0.85, "PBE0-D3(BJ)": 0.74, "r²SCAN-D4": 0.68, "B2GP-PLYP-D3(BJ)": 0.79, "CCSD(T)": 0.83}, {"member": "e⁻ + SiF2I2 → SiF2I + I⁻ (X = I)", "ωB97M-V": 0.23, "PBE0-D3(BJ)": 0.17, "r²SCAN-D4": 0.08, "B2GP-PLYP-D3(BJ)": 0.23, "CCSD(T)": 0.2}, {"member": "e⁻ + SiF2(NH2)2 → SiF2(NH2) + NH2⁻ (X = NH2, amido)", "ωB97M-V": 4.43, "PBE0-D3(BJ)": 4.29, "r²SCAN-D4": 4.19, "B2GP-PLYP-D3(BJ)": 4.33, "CCSD(T)": 4.34}, {"member": "e⁻ + SiF2(OH)2 → SiF2(OH) + OH⁻ (X = OH, hydroxo)", "ωB97M-V": 4.24, "PBE0-D3(BJ)": 4.1, "r²SCAN-D4": 4.05, "B2GP-PLYP-D3(BJ)": 4.13, "CCSD(T)": 4.2}], "agreement": {"margin": 0.05, "all methods": {"on_each_member's_sign": {"agree": 7, "disagree": 0}, "on_each_pair's_order": {"agree": 20, "disagree": 0, "too_close_to_tell": 1}}, "PBE0-D3(BJ) against ωB97M-V": {"on_each_member's_sign": {"agree": 7, "disagree": 0}, "on_each_pair's_order": {"agree": 20, "disagree": 0, "too_close_to_tell": 1}, "mean_difference": -0.103, "mean_absolute_difference_as_percent_of_the_mean_size": 3.9, "mean_absolute_difference_in_changes_between_members_as_percent_of_their_mean_size": 2.1}, "r²SCAN-D4 against ωB97M-V": {"on_each_member's_sign": {"agree": 7, "disagree": 0}, "on_each_pair's_order": {"agree": 20, "disagree": 0, "too_close_to_tell": 1}, "mean_difference": -0.18, "mean_absolute_difference_as_percent_of_the_mean_size": 6.7, "mean_absolute_difference_in_changes_between_members_as_percent_of_their_mean_size": 1.9}, "B2GP-PLYP-D3(BJ) against ωB97M-V": {"on_each_member's_sign": {"agree": 7, "disagree": 0}, "on_each_pair's_order": {"agree": 20, "disagree": 0, "too_close_to_tell": 1}, "mean_difference": -0.0357, "mean_absolute_difference_as_percent_of_the_mean_size": 3.0, "mean_absolute_difference_in_changes_between_members_as_percent_of_their_mean_size": 4.6}, "CCSD(T) against ωB97M-V": {"on_each_member's_sign": {"agree": 7, "disagree": 0}, "on_each_pair's_order": {"agree": 20, "disagree": 0, "too_close_to_tell": 1}, "mean_difference": -0.0257, "mean_absolute_difference_as_percent_of_the_mean_size": 1.7, "mean_absolute_difference_in_changes_between_members_as_percent_of_their_mean_size": 2.8}}}, {"quantity": "the threshold at 0 K of dissociative ionisation, in eV", "methods_and_checks": ["A threshold is the least energy that an electron has to bring for the parts at rest, with no barrier or resonance calculated, and a negative one means that the step gives out energy. Single points in PySCF, in a triple-zeta basis with diffuse functions (quadruple zeta for CCSD(T)), on ωB97X-D3(BJ) structures, with a shared spin–orbit shift and, unless the value is vertical, zero-point energy. A member may never have been made. Each ion has the lowest form that any start reached. Other isomers weren't searched for, and may lie lower. The check that follows covers only the members that are marked as within it. On 16 measured thresholds of dissociative ionisation (of halomethanes, three hydrides and three carbonyls), ωB97M-V is off by a mean of 0.25 eV (2.1%), which passes the limit of 3% that was set beforehand, as do its trends."], "members": [{"member": "e⁻ + SiH2F2 → SiHF2⁺ + H + 2 e⁻ (X = H)", "ωB97M-V": 12.36, "PBE0-D3(BJ)": 12.37, "r²SCAN-D4": 12.41, "B2GP-PLYP-D3(BJ)": 12.36, "CCSD(T)": 12.46}, {"member": "e⁻ + SiMe2F2 → SiMeF2⁺ + CH3 + 2 e⁻ (X = Me)", "ωB97M-V": 11.78, "PBE0-D3(BJ)": 11.78, "r²SCAN-D4": 11.65, "B2GP-PLYP-D3(BJ)": 11.73, "CCSD(T)": 11.84}, {"member": "e⁻ + SiF2Cl2 → SiF2Cl⁺ + Cl + 2 e⁻ (X = Cl)", "ωB97M-V": 13.44, "PBE0-D3(BJ)": 13.47, "r²SCAN-D4": 13.5, "B2GP-PLYP-D3(BJ)": 13.38, "CCSD(T)": 13.46}, {"member": "e⁻ + SiF2Br2 → SiF2Br⁺ + Br + 2 e⁻ (X = Br)", "ωB97M-V": 12.38, "PBE0-D3(BJ)": 12.5, "r²SCAN-D4": 12.53, "B2GP-PLYP-D3(BJ)": 12.39, "CCSD(T)": 12.44}, {"member": "e⁻ + SiF2I2 → SiF2I⁺ + I + 2 e⁻ (X = I)", "ωB97M-V": 11.21, "PBE0-D3(BJ)": 11.37, "r²SCAN-D4": 11.34, "B2GP-PLYP-D3(BJ)": 11.24, "CCSD(T)": 11.21}, {"member": "e⁻ + SiF2(NH2)2 → SiF2(NH2)⁺ + NH2 + 2 e⁻ (X = NH2, amido)", "ωB97M-V": 12.53, "PBE0-D3(BJ)": 12.49, "r²SCAN-D4": 12.4, "B2GP-PLYP-D3(BJ)": 12.5, "CCSD(T)": 12.58}, {"member": "e⁻ + SiF2(OH)2 → SiF2(OH)⁺ + OH + 2 e⁻ (X = OH, hydroxo)", "ωB97M-V": 14.06, "PBE0-D3(BJ)": 14.02, "r²SCAN-D4": 14.03, "B2GP-PLYP-D3(BJ)": 14.07, "CCSD(T)": 14.18}], "agreement": {"margin": 0.05, "all methods": {"on_each_member's_sign": {"agree": 7, "disagree": 0}, "on_each_pair's_order": {"agree": 18, "disagree": 1, "too_close_to_tell": 2}}, "PBE0-D3(BJ) against ωB97M-V": {"on_each_member's_sign": {"agree": 7, "disagree": 0}, "on_each_pair's_order": {"agree": 19, "disagree": 0, "too_close_to_tell": 2}, "mean_difference": 0.0343, "mean_absolute_difference_as_percent_of_the_mean_size": 0.5, "mean_absolute_difference_in_changes_between_members_as_percent_of_their_mean_size": 7.9}, "r²SCAN-D4 against ωB97M-V": {"on_each_member's_sign": {"agree": 7, "disagree": 0}, "on_each_pair's_order": {"agree": 18, "disagree": 1, "too_close_to_tell": 2}, "mean_difference": 0.0143, "mean_absolute_difference_as_percent_of_the_mean_size": 0.8, "mean_absolute_difference_in_changes_between_members_as_percent_of_their_mean_size": 12.0}, "B2GP-PLYP-D3(BJ) against ωB97M-V": {"on_each_member's_sign": {"agree": 7, "disagree": 0}, "on_each_pair's_order": {"agree": 20, "disagree": 0, "too_close_to_tell": 1}, "mean_difference": -0.0129, "mean_absolute_difference_as_percent_of_the_mean_size": 0.2, "mean_absolute_difference_in_changes_between_members_as_percent_of_their_mean_size": 3.6}, "CCSD(T) against ωB97M-V": {"on_each_member's_sign": {"agree": 7, "disagree": 0}, "on_each_pair's_order": {"agree": 20, "disagree": 0, "too_close_to_tell": 1}, "mean_difference": 0.0586, "mean_absolute_difference_as_percent_of_the_mean_size": 0.5, "mean_absolute_difference_in_changes_between_members_as_percent_of_their_mean_size": 4.4}}}, {"quantity": "the threshold at 0 K of dissociative attachment, with the electron on what remains, in eV", "methods_and_checks": ["A threshold is the least energy that an electron has to bring for the parts at rest, with no barrier or resonance calculated, and a negative one means that the step gives out energy. Single points in PySCF, in a triple-zeta basis with diffuse functions (quadruple zeta for CCSD(T)), on ωB97X-D3(BJ) structures, with a shared spin–orbit shift and, unless the value is vertical, zero-point energy. A member may never have been made. Each ion has the lowest form that any start reached. Other isomers weren't searched for, and may lie lower. Thresholds of attachment aren't checked against measurements."], "members": [{"member": "e⁻ + SiH2F2 → SiHF2⁻ + H (X = H)", "ωB97M-V": 2.27, "PBE0-D3(BJ)": 2.25, "r²SCAN-D4": 2.36, "B2GP-PLYP-D3(BJ)": 2.4, "CCSD(T)": 2.41}, {"member": "e⁻ + SiMe2F2 → SiMeF2⁻ + CH3 (X = Me)", "ωB97M-V": 2.54, "PBE0-D3(BJ)": 2.56, "r²SCAN-D4": 2.48, "B2GP-PLYP-D3(BJ)": 2.58, "CCSD(T)": 2.57}, {"member": "e⁻ + SiF2Cl2 → SiF2Cl⁻ + Cl (X = Cl)", "ωB97M-V": 2.22, "PBE0-D3(BJ)": 2.28, "r²SCAN-D4": 2.41, "B2GP-PLYP-D3(BJ)": 2.28, "CCSD(T)": 2.32}, {"member": "e⁻ + SiF2Br2 → SiF2Br⁻ + Br (X = Br)", "ωB97M-V": 1.2, "PBE0-D3(BJ)": 1.36, "r²SCAN-D4": 1.48, "B2GP-PLYP-D3(BJ)": 1.35, "CCSD(T)": 1.33}, {"member": "e⁻ + SiF2I2 → SiF2I⁻ + I (X = I)", "ωB97M-V": 0.15, "PBE0-D3(BJ)": 0.38, "r²SCAN-D4": 0.42, "B2GP-PLYP-D3(BJ)": 0.35, "CCSD(T)": 0.27}, {"member": "e⁻ + SiF2(NH2)2 → SiF2(NH2)⁻ + NH2 (X = NH2, amido)", "ωB97M-V": 3.28, "PBE0-D3(BJ)": 3.26, "r²SCAN-D4": 3.26, "B2GP-PLYP-D3(BJ)": 3.36, "CCSD(T)": 3.35}, {"member": "e⁻ + SiF2(OH)2 → SiF2(OH)⁻ + OH (X = OH, hydroxo)", "ωB97M-V": 3.78, "PBE0-D3(BJ)": 3.77, "r²SCAN-D4": 3.88, "B2GP-PLYP-D3(BJ)": 3.92, "CCSD(T)": 3.95}], "agreement": {"margin": 0.05, "all methods": {"on_each_member's_sign": {"agree": 7, "disagree": 0}, "on_each_pair's_order": {"agree": 20, "disagree": 0, "too_close_to_tell": 1}}, "PBE0-D3(BJ) against ωB97M-V": {"on_each_member's_sign": {"agree": 7, "disagree": 0}, "on_each_pair's_order": {"agree": 20, "disagree": 0, "too_close_to_tell": 1}, "mean_difference": 0.06, "mean_absolute_difference_as_percent_of_the_mean_size": 3.4, "mean_absolute_difference_in_changes_between_members_as_percent_of_their_mean_size": 7.7}, "r²SCAN-D4 against ωB97M-V": {"on_each_member's_sign": {"agree": 7, "disagree": 0}, "on_each_pair's_order": {"agree": 20, "disagree": 0, "too_close_to_tell": 1}, "mean_difference": 0.121, "mean_absolute_difference_as_percent_of_the_mean_size": 6.5, "mean_absolute_difference_in_changes_between_members_as_percent_of_their_mean_size": 11.1}, "B2GP-PLYP-D3(BJ) against ωB97M-V": {"on_each_member's_sign": {"agree": 7, "disagree": 0}, "on_each_pair's_order": {"agree": 20, "disagree": 0, "too_close_to_tell": 1}, "mean_difference": 0.114, "mean_absolute_difference_as_percent_of_the_mean_size": 5.2, "mean_absolute_difference_in_changes_between_members_as_percent_of_their_mean_size": 4.7}, "CCSD(T) against ωB97M-V": {"on_each_member's_sign": {"agree": 7, "disagree": 0}, "on_each_pair's_order": {"agree": 20, "disagree": 0, "too_close_to_tell": 1}, "mean_difference": 0.109, "mean_absolute_difference_as_percent_of_the_mean_size": 4.9, "mean_absolute_difference_in_changes_between_members_as_percent_of_their_mean_size": 3.8}}}]}